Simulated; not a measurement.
{"formula": "ZrSe2S", "space_group": "P2_1/m", "property": "band gap under pressure", "method": {"name": "r²SCAN+rVV10, from cells of slightly less and more volume with the shape and atoms relaxed, at 0 K", "program": "dft", "known_error": "In our tests of r²SCAN on nine mostly stiff crystals without moments, the gap's dE/d ln V was on average 1.0 eV from the measured one and its dE/dP 7 meV per GPa, though a soft crystal's error per GPa can be many times that."}, "notes": ["Its molecules, chains or layers are only weakly bound to one another, so the modulus, and any slope per GPa, is rough."], "caution": "The crystal's structure or ground state is in some doubt; see the notes after the results.", "values": {"gap_slope_with_pressure_meV_per_GPa": -102, "gap_slope_with_log_volume_eV": 3.67, "least_direct_gap_slope_with_log_volume_eV": 4.31, "hydrostatic_bulk_modulus_GPa": 36.1}, "structure": {"cell": {"a": 5.288, "b": 3.709, "c": 9.36, "beta": 97.61}, "sites": [["Zr", "2e", 0.2167, 0.25, 0.3536], ["Se", "2e", 0.0512, 0.25, 0.8226], ["Se", "2e", 0.6108, 0.25, 0.8305], ["S", "2e", 0.7375, 0.25, 0.4497]], "relaxed_in": "r²SCAN+rVV10", "starting_structure": "a calculated one from the Open Quantum Materials Database"}, "ground_state": {"method": "r²SCAN+rVV10", "program": "dft", "energy_above_hull_meV_per_atom": 0, "band_gap_eV": 0.79, "magnetic_order": "none"}, "notes_on_the_results": {"notes": ["With 2% less and more volume (steps of 0.02 in ln V), and the shape and atoms relaxed, the pressure changes by +0.80 and −0.64 GPa, which is a bulk modulus of 36.1 GPa. Each 1% of volume changes a by 0.25%, b by 0.14% and c by 0.61%, and the angles too.", "The r²SCAN+rVV10 gap changes by −72 meV when squeezed and by +74 meV when stretched, so dE/d ln V is 3.67 eV and dE/dP is −101.7 meV per GPa.", "The least direct gap changes by −86 meV when squeezed and by +86 meV when stretched, so its dE/d ln V is 4.31 eV and its dE/dP is −119.4 meV per GPa.", "The remaining notes are on the crystal's structure and ground state.", "At its size, the gap in r²SCAN+rVV10 is typically 20 to 40% too narrow, by our tests, and can be under half the real one."]}, "run_times": {"this_property": ["r²SCAN+rVV10 relaxation in a fixed cell, 9 runs (8 atoms, 210 k-points): from 9 s (1 step) to 31 s (4 steps) on 16 vCPUs (AMD EPYC), summing to 2.3 min.", "r²SCAN+rVV10 single point with band energies (8 atoms, 126 k-points, bands at 75 k-points): 7 s on 16 vCPUs (AMD EPYC).", "r²SCAN+rVV10 single point with band energies, 2 runs (8 atoms, 48 k-points): 13 s (bands at 75 k-points) and 14 s (bands at 74 k-points) on 4 vCPUs (AMD EPYC).", "Together these used 40 vCPU-minutes."]}}